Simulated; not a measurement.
{"formula": "Sc4AsSe3", "space_group": "I4/mmm", "property": "orbital make-up of the electronic states", "method": {"name": "r²SCAN, with Löwdin's projections of the states", "program": "our DFT code", "known_error": "In our tests on 61 crystals, our DFT code and VASP agreed within 0.05 eV on a centre and 1 point on a share nine times in ten, but another choice of orbitals often changes a share by 10 to 60% of itself, and typically moves a centre by 0.1 eV, or by 0.3 for an early metal's d and 0.7 for a metal's p."}, "notes": ["Our DFT code projects the states on free atoms' orbitals, made orthogonal by Löwdin's method, and our own script averages over energy, so counts and shares are approximate.", "A shell's centre is the mean energy of the middle 80% of its filled states, over all its element's atoms, and its marks are the means around their 10% and 90% points. Its count includes its share of the bonds, so a formally empty shell has one too.", "Energies are from the Fermi level, and states are counted down to −17 eV. A shell may have gaps between its marks, so its centre is a mean and needn't be a level. Weight in a distant band can pull a mark far out, and the centre too.", "Densities of states are of both spins, and are converged to about 5%, except beside narrow peaks and in dips. Those at the Fermi level are averaged over about 0.1 eV, so beside a steep edge they take in its tail.", "The rest of the states lies in shells that aren't named, such as most elements' outer s, or in no orbital, as between the atoms. Most metals' empty p shells aren't projected on, so their neighbours' counts and shares take in part of that weight.", "The d shell of Sc is wide enough to take in part of the neighbours' states, so its weight in the filled states and at the Fermi level can be too high.", "These states are calculated without spin–orbit coupling, which would split Se 4p."], "structure": {"cell": {"a": 5.459, "c": 10.963}, "sites": [["Sc", "4c", 0, 0.5, 0], ["Sc", "4e", 0, 0, 0.2395], ["As", "2a", 0, 0, 0], ["Se", "2b", 0, 0, 0.5], ["Se", "4d", 0, 0.5, 0.25]], "relaxed_in": "r²SCAN", "starting_structure": "a calculated one, made by putting other elements into a structure from the Materials Project or the Crystallography Open Database and relaxing it with the learned potential PET-OMat"}, "values": {"filled_shells": {"Sc 3d": {"electrons_per_atom": 1.9, "centre_eV": -3.32, "lower_mark_eV": null, "upper_mark_eV": -0.3}, "As 4s": {"electrons_per_atom": 1.6, "centre_eV": -11.86, "lower_mark_eV": -12.0, "upper_mark_eV": -11.0}, "As 4p": {"electrons_per_atom": 4.1, "centre_eV": -3.63, "lower_mark_eV": -5.7, "upper_mark_eV": -2.8}, "Se 4p": {"electrons_per_atom": 4.8, "centre_eV": -5.2, "lower_mark_eV": -6.5, "upper_mark_eV": -3.9}}, "states_at_the_fermi_level_per_eV_per_atom": 0.45, "mean_states_per_eV_per_atom_in_ranges_from_the_fermi_level": {"−1.5 to 0 eV": 0.25, "−0.3 to 0 eV": 0.44, "0 to 0.3 eV": 0.53, "0 to 1.5 eV": 1.16}, "shares_at_the_fermi_level_percent": {"Sc 3d": 88, "Se 4p": 4, "As 4p": 2, "the rest": 6}, "states_at_the_fermi_level_per_eV_per_atom_of_its_element": {"Sc 3d": 0.8, "As 4s": 0.003, "As 4p": 0.057, "Se 4p": 0.053}}, "ground_state": {"method": "r²SCAN", "program": "our DFT code", "energy_above_hull_meV_per_atom": 11, "magnetic_order": "none"}, "notes_on_the_results": {"notes": ["Part of Sc 3d lies far down, among the s bands, which pull its lower mark down to −8.8 eV, so that isn't given as a value.", "Within 1.5 eV of the Fermi level the density of states, per eV and atom and averaged over about 0.1 eV, is highest (2.31) at the upper end of that range. Within 1.5 eV of the Fermi level it is lowest (0.057) at the lower end of that range."]}, "run_times": {"this_property": ["Our DFT code, r²SCAN single point with density of states (8 atoms, 7×7×7 k-mesh, 14×14×14 k-mesh for the density of states): 13 s on 16 vCPUs (AMD EPYC)."]}}